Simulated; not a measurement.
{"formula": "Si", "space_group": "Fd-3m", "property": "a dopant's or impurity's charge states, levels and formation energy", "of": {"defect": "Ir on Si's site"}, "series": ["Guests on Si's site in Si (Fd-3m)", "Ir on Si's site in different crystals"], "results": {"r²SCAN": {"method": {"name": "r²SCAN supercell at one k-point, searched from several starting structures in PBEsol, corrected for its size, and set against HSE06's band edges, with the energies of the states that are stable or nearly so from a larger supercell of 128 atoms at four k-points", "program": "VASP 6.6.1 for the supercells and the alignment of the band edges, and our DFT code for the host's permittivities, gap in HSE06 and competing phases, with our own scripts for the search, the relaxations and the size correction", "known_error": "As it's run here, against 33 measured levels of 4d and 5d metals on a site (21 in Si or Ge), this method was 0.18 eV off on average, or 14% of the gap (35% at worst), and mostly too high, where guessing mid-gap is 26% off. Any that it didn't find in the gap (5) count as at its edge. That passed our mark. The tests of the method as it's run here weren't blind: the calculation, and our rules for which values count, were refined after results on those cases had been seen, though nothing was fitted to them. Formation energies were checked only for 8 interstitial 3d metals in Si, and were 0.43 eV (16%) from measured ones on average, and mostly too low.", "formation_energies": "They are VASP's, all lowered by 0.01 eV, which is our DFT code's difference from it on single points at a charge of +1, each with its own elements. That is because VASP's PAW files here are lighter."}, "values": {"host_band_gap_in_HSE06_eV": 1.14, "stable_charges": [1, 0, -1], "transition_levels": [{"charges": "+1/0", "above_valence_band_eV": 0.63, "below_conduction_band_eV": 0.51}, {"charges": "0/-1", "above_valence_band_eV": 1.07, "below_conduction_band_eV": 0.07}], "formation_energy_with_fermi_level_at_valence_band_top_eV": {"+1": 1.68, "0": 2.3, "-1": 3.37, "-2": 5.05}, "formation_energy_with_fermi_level_in_mid_gap_eV": 2.25, "growth_for_these_energies": {"favours_the_defect": "most", "chemical_potentials_from_elements_at_0_K_eV": {"Ir": -1.78, "Si": 0.0}, "in_equilibrium_with": ["solid Ir₃Si₅ from the Materials Project"]}, "unpaired_electrons": {"+1": 0, "0": 1, "-1": 0}}, "bader_charges": {"method": "Bader's partition of r²SCAN's density in our DFT code, on VASP's structures and spins, in units of e. They are usually much smaller than formal charges.", "doubt": "For this defect, or for many in silicon, our DFT code warned of the partition, or left some electrons in basins without a nucleus. So all these charges may be far off.", "by_the_cell's_charge": {"+1": {"guest": -1.93, "atom_that_it_replaces": 0.0, "nearest_neighbours": [{"element": "Si", "count": 4, "mean_charge": 0.49, "in_the_perfect_crystal": 0.0}]}, "0": {"guest": -2.1, "atom_that_it_replaces": 0.0, "nearest_neighbours": [{"element": "Si", "count": 4, "mean_charge": 0.58, "in_the_perfect_crystal": 0.0}]}, "−1": {"guest": -2.24, "atom_that_it_replaces": 0.0, "nearest_neighbours": [{"element": "Si", "count": 4, "mean_charge": 0.68, "in_the_perfect_crystal": 0.0}]}}}, "second_code": {"method": "Our DFT code repeated the stable states in r²SCAN as single points on VASP's structures and spins, with its own PAW files and its own energies of the elements. It then searched each for a lower electronic state, with the spin free and the atoms held. The structures, the band edges, any change in a larger supercell and any hydrogen-like estimate are taken from the first calculation, so those aren't checked.", "levels_above_valence_band": {"(+1/0)": {"VASP_eV": 0.63, "dft_eV": 0.62, "difference_as_percent_of_the_gap": -0.6}, "(0/−1)": {"VASP_eV": 1.07, "dft_eV": 1.05, "difference_as_percent_of_the_gap": -1.4}}, "formation_energy_from_the_elements_in_mid_gap": {"VASP_eV": 0.48, "dft_eV": 0.47, "difference_as_percent": -1.7}, "search_by_charge": {"+1": "It found no state more than 0.05 eV lower.", "0": "It found no state more than 0.05 eV lower.", "−1": "It found no state more than 0.05 eV lower."}}, "g0w0": {"method": "Our DFT code ran G₀W₀ from r²SCAN, without spin–orbit coupling, on the host's own cell, with a k-mesh of 5×5×5, and on the defect's closed shells, with the supercell's 54 sites and one k-point. A closed shell's quasiparticle gives the level with the atoms held, and our own code corrects that for the cell's size, taking its charge as a point. VASP's energy of the relaxation that follows is added where an electron leaves, and subtracted where one arrives. A level that takes several electrons at once is the mean of its steps. These levels weren't converged in the cell's size or checked against measurements, and a d or f level can depend strongly on the functional from which G₀W₀ starts.", "host's_gap_eV": 1.29, "levels": {"(+1/0)": {"r²SCAN's_level_as_percent_of_HSE06's_gap": 55, "G₀W₀'s_level_above_its_valence_band_eV": 0.66, "as_percent_of_its_gap": 51, "steps": [{"from_charge": 1, "to_charge": 0, "G₀W₀'s_level_with_the_atoms_held_eV": 0.58, "r²SCAN's_relaxation_energy_eV": 0.17, "change_in_a_larger_supercell_eV": 0.24}]}, "(0/−1)": {"r²SCAN's_level_as_percent_of_HSE06's_gap": 94, "G₀W₀'s_level_above_its_valence_band_eV": 1.15, "as_percent_of_its_gap": 89, "steps": [{"from_charge": -1, "to_charge": 0, "G₀W₀'s_level_with_the_atoms_held_eV": 0.63, "r²SCAN's_relaxation_energy_eV": 0.28, "change_in_a_larger_supercell_eV": 0.24}]}}}}, "HSE06": {"method": {"name": "HSE06 supercell at one k-point, with the atoms relaxed from where r²SCAN left them after a search in PBEsol, and corrected for its size, with r²SCAN's changes of energy in a larger supercell of 128 atoms at four k-points", "program": "Our DFT code, after the semilocal runs in VASP 6.6.1, with our own scripts for the search, the relaxations and the size correction", "known_error": "As it's run here, against 33 measured levels of 4d and 5d metals on a site (21 in Si or Ge), this method was 0.12 eV off on average, or 10% of the gap (32% at worst), and mostly too high, where guessing mid-gap is 26% off. Any that it didn't find in the gap (6) count as at its edge. That passed our mark. The tests of the method as it's run here weren't blind: the calculation, and our rules for which values count, were refined after results on those cases had been seen, though nothing was fitted to them."}, "values": {"host_band_gap_eV": 1.14, "stable_charges": [1, 0, -1], "transition_levels": [{"charges": "+1/0", "above_valence_band_eV": 0.55, "below_conduction_band_eV": 0.59}, {"charges": "0/-1", "above_valence_band_eV": 0.95, "below_conduction_band_eV": 0.19}], "capture_of_a_carrier": {"check_of_the_relaxation_energy": {"method": "r²SCAN in VASP, on its own structures, corrected for each cell's size", "in_the_first_supercell_at_one_k_point_eV": 0.17, "in_128_atoms_with_four_k_points_eV": 0.03, "note": "With those four the defect's level is a partly filled band, which can hide a real Jahn–Teller distortion, so that cell's value may itself be too low."}, "doubt": "In r²SCAN a larger supercell with four k-points makes the relaxation energy 82% lower. With those four the defect's level is a partly filled band, which can hide a real Jahn–Teller distortion, so that cell's value may itself be too low. Neither cell's value is known to be right. This capture's own is the first cell's, so it and the distance, Huang–Rhys factor, barrier and emission that go with it can't be trusted. The zero-phonon line doesn't depend on it.", "charge_before": 1, "captures": "electron", "zero_phonon_line_eV": 0.59, "relaxation_energy_eV": 0.2, "mean_phonon_energy_meV": 36, "huang_rhys_factor": null, "classical_barrier_to_nonradiative_capture_eV": null, "emission_peak_if_radiative_eV": null, "emission_width_at_300_K_eV": null}}}, "DD-RSH-CAM": {"method": {"name": "DD-RSH-CAM supercell at one k-point, with the atoms relaxed from where r²SCAN left them after a search in PBEsol, and corrected for its size, with r²SCAN's changes of energy in a larger supercell of 128 atoms at four k-points", "program": "Our DFT code, after the semilocal runs in VASP 6.6.1, with our own scripts for the search, the relaxations and the size correction", "known_error": "As it's run here, against 31 measured levels of 4d and 5d metals on a site (21 in Si or Ge), this method was 0.17 eV off on average, or 13% of the gap (32% at worst), and mostly too high, where guessing mid-gap is 25% off. Any that it didn't find in the gap (6) count as at its edge. That passed our mark. It gave no value for 2 more. The tests of the method as it's run here weren't blind: the calculation, and our rules for which values count, were refined after results on those cases had been seen, though nothing was fitted to them."}, "values": {"host_band_gap_eV": 1.09, "stable_charges": [1, 0, -1], "transition_levels": [{"charges": "+1/0", "above_valence_band_eV": 0.56, "below_conduction_band_eV": 0.52}, {"charges": "0/-1", "above_valence_band_eV": 0.94, "below_conduction_band_eV": 0.14}], "capture_of_a_carrier": {"check_of_the_relaxation_energy": {"method": "r²SCAN in VASP, on its own structures, corrected for each cell's size", "in_the_first_supercell_at_one_k_point_eV": 0.22, "in_128_atoms_with_four_k_points_eV": 0.08, "note": "With those four the defect's level is a partly filled band, which can hide a real Jahn–Teller distortion, so that cell's value may itself be too low."}, "doubt": "In r²SCAN a larger supercell with four k-points makes the relaxation energy 64% lower. With those four the defect's level is a partly filled band, which can hide a real Jahn–Teller distortion, so that cell's value may itself be too low. Neither cell's value is known to be right. This capture's own is the first cell's, so it and the distance, Huang–Rhys factor, barrier and emission that go with it can't be trusted. The zero-phonon line doesn't depend on it.", "charge_before": 0, "captures": "hole", "zero_phonon_line_eV": 0.56, "relaxation_energy_eV": 0.21, "mean_phonon_energy_meV": 36, "huang_rhys_factor": null, "classical_barrier_to_nonradiative_capture_eV": null, "emission_peak_if_radiative_eV": null, "emission_width_at_300_K_eV": null}}}}, "formation_energy_from_the_elements_in_mid_gap": {"about": "The guest comes from its element at 0 K, and any atom that it replaces returns to its own, so no compound limits their chemical potentials. The Fermi level is in the middle of HSE06's gap, and each method has its own lowest charge there. The elements have r²SCAN's structures and magnetic orders in each method, but for weak moments and moves worth under 0.05 eV, and any change that r²SCAN found in a larger supercell is added in each. Unless it's noted otherwise, the r²SCAN and rev-vdW-DF2 values are VASP's, shifted by our DFT code's difference from it on single points in r²SCAN. The HSE06 value comes from the same code and supercells as its levels, with no dispersion forces. The rev-vdW-DF2 value comes from single points in VASP on r²SCAN's structures and spins, at each charge within 0.5 eV of the lowest in r²SCAN. HSE06's and rev-vdW-DF2's formation energies haven't been checked against measurements. The charge in mid-gap is +1 in r²SCAN, 0 in HSE06, +1 in rev-vdW-DF2. HSE06's value rests on elemental Ir, and a hybrid is poorly suited to a metal with partly filled d bands.", "r²SCAN": {"program": "VASP, shifted towards our DFT code", "charge": 1, "energy_eV": 0.47}, "HSE06": {"program": "our DFT code", "charge": 0, "energy_eV": 0.63, "by_charge_with_fermi_level_at_valence_band_top_eV": {"+1": 0.08, "0": 0.63, "−1": 1.58}}, "rev-vdW-DF2": {"program": "VASP, shifted towards our DFT code", "charge": 1, "energy_eV": 0.62}, "agreement": {"on_the_sign": "they agree", "spread_eV": 0.16, "spread_as_percent_of_the_mean_size": 28}}, "explaining_quantities": {"about": "These are for the first supercell, and the charges that came out stable, except those whose energy is only an estimate. Each functional relaxes from the last one's structure, and stops once it's predicted to gain under 8 meV more (16 in r²SCAN, after its first step), so distances may be a few hundredths of an Å off its own minimum, or still the last one's. One k-point can split bonds that should be equal, by as much as 6% for a soft centre in a narrow gap, and so a splitting of that size doesn't show a real distortion. A guest's move off its site may be false too. Orbitals are Kohn–Sham ones at the supercell's one k-point, which misses the band edges, and count from that functional's own valence-band top with no correction for the cell's charge, so they aren't transition levels. The nearest atoms needn't all be bonded.", "host_band_edges_on_r²SCAN's_structure_with_the_mean_potentials_aligned": {"r²SCAN": {"valence_band_top_eV": 0.0, "conduction_band_bottom_eV": 0.79}, "HSE06": {"valence_band_top_eV": -0.26, "conduction_band_bottom_eV": 0.88}}, "host_static_permittivity_in_r²SCAN_principal_values": [11.7, 11.7, 11.7], "r²SCAN": {"moments_and_shares": "within VASP's atomic spheres", "nearest_atoms_of_the_replaced_atom_Å": {"Si": [2.35, 2.35, 2.36, 2.36]}, "by_charge": {"+1": {"no_atom_moved_in_this_functional": true, "nearest_atoms_Å": {"Si": [2.33, 2.33, 2.33, 2.33]}, "guest_off_its_site_Å": 0.05, "largest_move_of_a_host_atom_Å": 0.07, "the_cell's_moment_μB": 0, "highest_filled_orbital": {"eV": -0.37, "percent_on_the_guest": 6}, "lowest_empty_orbital": {"eV": 0.4, "percent_on_the_guest": 46}}, "0": {"no_atom_moved_in_this_functional": true, "nearest_atoms_Å": {"Si": [2.3, 2.31, 2.31, 2.31]}, "guest_off_its_site_Å": 0.1, "largest_move_of_a_host_atom_Å": 0.11, "the_cell's_moment_μB": 1, "moment_on_the_guest_μB": 0.22, "highest_filled_orbital": {"eV": 0.06, "percent_on_the_guest": 42}, "lowest_empty_orbital": {"eV": 0.58, "percent_on_the_guest": 45}}, "-1": {"no_atom_moved_in_this_functional": true, "nearest_atoms_Å": {"Si": [2.28, 2.29, 2.29, 2.29]}, "guest_off_its_site_Å": 0.25, "largest_move_of_a_host_atom_Å": 0.23, "the_cell's_moment_μB": 0, "highest_filled_orbital": {"eV": 0.19, "percent_on_the_guest": 41}, "lowest_empty_orbital": {"eV": 1.12, "percent_on_the_guest": 42}}}}, "HSE06": {"moments_and_shares": "Hirshfeld's and Voronoi's, in our DFT code", "nearest_atoms_of_the_replaced_atom_Å": {"Si": [2.35, 2.35, 2.36, 2.36]}, "by_charge": {"+1": {"nearest_atoms_Å": {"Si": [2.34, 2.34, 2.34, 2.34]}, "guest_off_its_site_Å": 0.05, "largest_move_of_a_host_atom_Å": 0.05, "the_cell's_moment_μB": 0, "highest_filled_orbital": {"eV": -0.43, "percent_on_the_guest": 2}, "lowest_empty_orbital": {"eV": 0.82, "percent_on_the_guest": 25}}, "0": {"nearest_atoms_Å": {"Si": [2.32, 2.32, 2.32, 2.33]}, "guest_off_its_site_Å": 0.09, "largest_move_of_a_host_atom_Å": 0.11, "the_cell's_moment_μB": 1, "moment_on_the_guest_μB": 0.3, "highest_filled_orbital": {"eV": 0.09, "percent_on_the_guest": 22}, "lowest_empty_orbital": {"eV": 1.0, "percent_on_the_guest": 24}}, "-1": {"no_atom_moved_in_this_functional": true, "nearest_atoms_Å": {"Si": [2.28, 2.29, 2.29, 2.29]}, "guest_off_its_site_Å": 0.25, "largest_move_of_a_host_atom_Å": 0.23, "the_cell's_moment_μB": 0, "highest_filled_orbital": {"eV": 0.17, "percent_on_the_guest": 20}, "lowest_empty_orbital": {"eV": 1.52, "percent_on_the_guest": 20}}}}, "DD-RSH-CAM": {"moments_and_shares": "Hirshfeld's and Voronoi's, in our DFT code", "nearest_atoms_of_the_replaced_atom_Å": {"Si": [2.35, 2.35, 2.36, 2.36]}, "by_charge": {"+1": {"no_atom_moved_in_this_functional": true, "nearest_atoms_Å": {"Si": [2.33, 2.33, 2.33, 2.33]}, "guest_off_its_site_Å": 0.05, "largest_move_of_a_host_atom_Å": 0.07, "the_cell's_moment_μB": 0, "highest_filled_orbital": {"eV": -0.41, "percent_on_the_guest": 2}, "lowest_empty_orbital": {"eV": 0.8, "percent_on_the_guest": 24}}, "0": {"no_atom_moved_in_this_functional": true, "nearest_atoms_Å": {"Si": [2.3, 2.31, 2.31, 2.31]}, "guest_off_its_site_Å": 0.1, "largest_move_of_a_host_atom_Å": 0.11, "the_cell's_moment_μB": 1, "moment_on_the_guest_μB": 0.29, "highest_filled_orbital": {"eV": 0.08, "percent_on_the_guest": 21}, "lowest_empty_orbital": {"eV": 0.96, "percent_on_the_guest": 23}}, "-1": {"no_atom_moved_in_this_functional": true, "nearest_atoms_Å": {"Si": [2.28, 2.29, 2.29, 2.29]}, "guest_off_its_site_Å": 0.25, "largest_move_of_a_host_atom_Å": 0.23, "the_cell's_moment_μB": 0, "highest_filled_orbital": {"eV": 0.18, "percent_on_the_guest": 19}, "lowest_empty_orbital": {"eV": 1.51, "percent_on_the_guest": 17}}}}}, "structure": {"host": {"relaxed_in": "r²SCAN", "relaxed_by": "our DFT code", "origin_choice": 2, "cell": {"a": 5.444}, "sites": [["Si", "8a", 0.125, 0.125, 0.125]], "starting_structure": "a measured one from the Crystallography Open Database"}, "defect_in_r²SCAN": {"supercell_vectors_Å": [[8.167, -8.167, 0.0], [8.167, 0.0, 8.167], [0.0, -8.167, 8.167]], "the_16_nearest_atoms_from_the_guest_by_charge_Å": {"+1": [["Si", -1.32, -1.32, -1.39], ["Si", 1.33, 1.33, -1.38], ["Si", -1.36, 1.37, 1.31], ["Si", 1.37, -1.36, 1.31], ["Si", -0.02, -2.73, 2.67], ["Si", -2.73, -0.01, 2.67], ["Si", 0.03, 2.74, 2.67], ["Si", 2.74, 0.03, 2.67], ["Si", -2.71, -2.71, -0.06], ["Si", 2.72, 2.72, -0.06], ["Si", -2.73, 2.74, -0.09], ["Si", 2.74, -2.73, -0.09], ["Si", -0.03, 2.71, -2.76], ["Si", -2.71, 0.03, -2.77], ["Si", 0.04, -2.71, -2.77], ["Si", 2.71, -0.02, -2.76]], "0": [["Si", -1.4, -1.4, -1.17], ["Si", -1.33, 1.28, 1.39], ["Si", 1.28, -1.33, 1.39], ["Si", 1.4, 1.39, -1.21], ["Si", 0.0, 2.71, -2.61], ["Si", 2.71, 0.0, -2.61], ["Si", -0.02, -2.73, -2.6], ["Si", -2.73, -0.02, -2.6], ["Si", -2.72, 2.7, 0.06], ["Si", 2.7, -2.72, 0.06], ["Si", -0.01, 2.69, 2.79], ["Si", 2.74, 2.74, 0.1], ["Si", 2.7, -0.01, 2.79], ["Si", -0.02, -2.73, 2.79], ["Si", -2.73, -0.02, 2.79], ["Si", -2.77, -2.77, 0.1]], "-1": [["Si", -1.48, -1.47, -0.91], ["Si", -1.29, 1.19, 1.47], ["Si", 1.2, -1.29, 1.47], ["Si", 1.46, 1.44, -1.02], ["Si", 0.03, 2.7, -2.44], ["Si", -0.08, -2.74, -2.41], ["Si", 2.71, 0.03, -2.44], ["Si", -2.75, -0.08, -2.41], ["Si", -2.73, 2.66, 0.22], ["Si", 2.66, -2.73, 0.22], ["Si", 2.78, 2.77, 0.28], ["Si", -0.05, 2.65, 2.91], ["Si", 2.65, -0.05, 2.91], ["Si", -0.02, -2.72, 2.91], ["Si", -2.73, -0.02, 2.92], ["Si", -2.84, -2.84, 0.28]]}}}, "notes": {"on all the methods": ["Charges from +1 to −3 were calculated, in a supercell of 54 atoms whose images lie 11.5 Å apart. There, at one mean-value k-point, away from Γ, VASP relaxed 29 defect structures with PBEsol, and then, with r²SCAN, the best at each charge that the defect held. A relaxation stops, often at its first step in the second functional, once it is predicted to gain under 4 meV more in the first or 8 meV in the second (16 after its first step), and that gain is counted. One that runs out of steps may have up to 50 meV left. The size correction (after Kumagai and Oba) uses a static permittivity of 11.7. Of the structures in PBEsol, 12 began from random distortions, at charges of +1, 0 and −1. Where PBEsol left other forms near the best there, the lowest few were relaxed in r²SCAN too. That stage found no clearly lower state that is counted.", "At a charge of −1 the larger supercell changed the energy by far more than is usual, so the two cells may have relaxed to different structures, and the energies and levels there are less sure.", "Only the nearest neighbours are listed, so longer bonds may be left out.", "Every value leaves out spin–orbit coupling, which in r²SCAN narrows the host's gap by 0.02 eV (2%). It is strong in the 5d shell of Ir, so any level or spin that involves that shell is less sure.", "The host was relaxed with its symmetry kept. On a coarser k-mesh that both codes took, VASP's gap with the supercell's PAW files differs from our DFT code's in HSE06 by +0.010 eV (+0.9%), and in DD-RSH-CAM by +0.034 eV (+3.1%).", "DD-RSH-CAM's share of exact exchange comes from the electronic permittivity in r²SCAN, and wasn't made self-consistent. Fitted to the screening in the random-phase approximation on r²SCAN's bands, its inverse range is 1.23 Å⁻¹.", "The search can still miss a lower structure. In 91 settled defects of a random sample, twelve further random starting structures at each charge that they held lowered the least energy at some Fermi level by over 0.1 eV in 11, in r²SCAN's first supercell. The median of those falls was 0.4 eV (17% of the gap), and the largest 1.9 eV. Counting unstable charges too, 27 of 424 states fell by over 0.1 eV. This record's values include no such further random structures.", "To scale any error here, 0.1 eV is 8.8% of this crystal's gap in HSE06. The tests and other runs of ours that the methods' notes cite mostly used earlier builds of the programs."], "on r²SCAN": ["Aligned by the mean electrostatic potential, HSE06's valence-band top lies 0.26 eV below r²SCAN's, and its conduction-band bottom 0.09 eV above r²SCAN's, whose gap is 0.79 eV with the supercell's settings. Unless it is said below, a deep level stays put while those edges move, so its depth changes by that edge's shift.", "With r²SCAN, VASP also relaxed the states that are stable or nearly so in a larger supercell, of 128 atoms whose images lie 15.4 Å apart, and corrected them likewise. That changed their energies by +0.02 eV at +1, +0.26 eV at 0 and +0.51 eV at −1. In that cell they and the perfect crystal were last relaxed with four k-points in place of one, which by itself changed their energies by up to 0.27 eV. The results include those changes, while the structures and the relaxation that follows a capture are the first cell's. Any other charge takes the change of the nearest one that was repeated. Counting from the valence-band top, the first cell alone gave (+1/0) at 0.38 eV; (0/−1) at 0.83 eV. A still larger cell might move (+1/0), (0/−1) and the formation energy by up to as much again, either way.", "At a charge of −1, it has 4 Si at 2.29 Å, where Si had 4 Si at 2.36 Å, and lies 0.3 Å off the site. At a charge of 0, with one unpaired electron and 43% of the atoms' spin on one Ir, it has 4 Si at 2.31 Å, where Si had 4 Si at 2.36 Å. At a charge of +1, it has 4 Si at 2.33 Å, where Si had 4 Si at 2.36 Å.", "At a charge of 0 the defect can capture a hole from the valence-band top, which frees 0.63 eV. The atoms then move, by 2.5 amu^½ Å in mass-weighted distance, and give 0.22 eV to phonons. Any error in HSE06's gap passes into these energies. With the atoms held, the captured hole's level lies near its band as the supercell's own run has that, which needn't be at the edge from which these energies count. So it may be mixed with that band's states, which would weaken the forces, and the phonons' energy, the Huang–Rhys factor and any emission's width aren't settled. This isn't the light of a transition within Ir's own d or f shells, which wasn't calculated. In our tests of an earlier version of this method in GaN, emission peaks were 0.15 to 0.9 eV too low, or 4 to 26% of its gap. In r²SCAN a larger supercell with four k-points makes the relaxation energy 64% lower. With those four the defect's level is a partly filled band, which can hide a real Jahn–Teller distortion, so that cell's value may itself be too low. Neither cell's value is known to be right. This capture's own is the first cell's, so it and the distance, Huang–Rhys factor, barrier and emission that go with it can't be trusted. The zero-phonon line doesn't depend on it.", "Where Ir has a partly filled d or f shell, its levels are less sure, since r²SCAN misplaces such a shell.", "With the Fermi level at the valence-band top, the formation energy is 7.11 eV at a charge of −3. By these runs that charge is never stable, and in a larger cell the defect may not keep it.", "At a charge of −2, where it isn't stable, the last carriers may be the band's own, which only so small a cell holds near the defect. The level (0/−1) lies inside r²SCAN's own conduction band, and would leave the gap if it moved with that edge to HSE06's. The level (0/−1) lies so near the conduction-band bottom that the charge −1 may not be stable.", "The chemical potentials rest on energies at 0 K in r²SCAN, by our DFT code, of the elements, the host and any competing phases, each relaxed within its symmetry and searched for lower magnetic states in small cells. Those phases were picked from lists of known and predicted crystals by earlier calculations and learned potentials' estimates, so one may have been missed. Unmeasured cells that seem to be only the host with a little of the guest weren't counted."], "on HSE06": ["Our DFT code then relaxed the perfect cell and six of the defect's structures in HSE06, on the same lattice. The perfect cell's atoms hardly moved. The valence-band top is the perfect cell's highest level, moved by HSE06's step from its k-point to the true top, and the gap of 1.1 eV is HSE06's by our DFT code.", "At each structure's end our DFT code searched for a lower electronic state, with the net spin free. The atoms were held in that search, so it can miss a state that is lower only once they have moved. For the states that count it found none more than 0.03 eV lower.", "With r²SCAN, VASP also relaxed the states that are stable or nearly so in a larger supercell, of 128 atoms whose images lie 15.4 Å apart, and corrected them likewise. That changed their energies by +0.02 eV at +1, +0.26 eV at 0 and +0.51 eV at −1. In that cell they and the perfect crystal were last relaxed with four k-points in place of one, which by itself changed their energies by up to 0.27 eV. HSE06 wasn't run in that cell, and its energies at those charges are given the same changes. A still larger cell might move a level by up to as much again, either way. Any other charge takes the change of the nearest one that was repeated.", "As the Fermi level rises through the gap, the defect's charge goes from +1 to 0, then −1. (+1/0) lies 0.55 eV above the valence-band top and 0.59 eV below the conduction-band bottom. (0/−1) lies 0.95 eV above the valence-band top and 0.19 eV below the conduction-band bottom.", "Counting from the valence-band top, the study from r²SCAN's energies, in the same gap, has (+1/0) at 0.63 eV; (0/−1) at 1.07 eV.", "At a charge of −1, it has 4 Si at 2.29 Å, where Si had 4 Si at 2.36 Å, and lies 0.3 Å off the site. At a charge of 0, with one unpaired electron and 42% of the atoms' spin on one Ir and one Si, it has 4 Si at 2.32 Å, where Si had 4 Si at 2.36 Å. At a charge of +1, it has 4 Si at 2.34 Å, where Si had 4 Si at 2.36 Å.", "The defect's own relaxation in HSE06 gained 0.00 eV at +1, 0.00 eV at 0, 0.00 eV at −1, 0.00 eV at −2 and 0.02 eV at −3.", "At a charge of +1 the defect can capture an electron from the conduction-band bottom, which frees 0.59 eV. The atoms then move, by 2.4 amu^½ Å in mass-weighted distance, and give 0.20 eV to phonons. By the forces that set off that motion, the phonons' mean energy is 36 meV. Any error in HSE06's gap passes into these energies. This isn't the light of a transition within Ir's own d or f shells, which wasn't calculated. This hybrid's light, as it's calculated here, wasn't checked against measurement. In r²SCAN a larger supercell with four k-points makes the relaxation energy 82% lower. With those four the defect's level is a partly filled band, which can hide a real Jahn–Teller distortion, so that cell's value may itself be too low. Neither cell's value is known to be right. This capture's own is the first cell's, so it and the distance, Huang–Rhys factor, barrier and emission that go with it can't be trusted. The zero-phonon line doesn't depend on it.", "Where Ir has a partly filled d or f shell, its levels are less sure, since its starting structures and spins come from semilocal functionals, and a hybrid too can misplace such a shell."], "on DD-RSH-CAM": ["Our DFT code then relaxed the perfect cell and six of the defect's structures in DD-RSH-CAM, on the same lattice. The perfect cell's atoms hardly moved. The valence-band top is the perfect cell's highest level, moved by DD-RSH-CAM's step from its k-point to the true top, and the gap of 1.1 eV is DD-RSH-CAM's by our DFT code. DD-RSH-CAM's share of exact exchange falls from 100% at short range to 8% at long range, which is the inverse of the crystal's electronic permittivity, and is half way between at 0.4 Å.", "At each structure's end our DFT code searched for a lower electronic state, with the net spin free. The atoms were held in that search, so it can miss a state that is lower only once they have moved. For the states that count it found none more than 0.03 eV lower.", "With r²SCAN, VASP also relaxed the states that are stable or nearly so in a larger supercell, of 128 atoms whose images lie 15.4 Å apart, and corrected them likewise. That changed their energies by +0.02 eV at +1, +0.26 eV at 0 and +0.51 eV at −1. In that cell they and the perfect crystal were last relaxed with four k-points in place of one, which by itself changed their energies by up to 0.27 eV. DD-RSH-CAM wasn't run in that cell, and its energies at those charges are given the same changes. A still larger cell might move a level by up to as much again, either way. Any other charge takes the change of the nearest one that was repeated.", "As the Fermi level rises through the gap, the defect's charge goes from +1 to 0, then −1. (+1/0) lies 0.56 eV above the valence-band top and 0.52 eV below the conduction-band bottom. (0/−1) lies 0.94 eV above the valence-band top and 0.14 eV below the conduction-band bottom.", "Counting from the valence-band top, the study from r²SCAN's energies, in HSE06's gap of 1.1 eV, has (+1/0) at 0.63 eV; (0/−1) at 1.07 eV. That puts (+1/0) 0.51 eV and (0/−1) 0.07 eV below HSE06's conduction-band bottom.", "At a charge of −1, it has 4 Si at 2.29 Å, where Si had 4 Si at 2.36 Å, and lies 0.3 Å off the site. At a charge of 0, with one unpaired electron and 41% of the atoms' spin on one Ir and one Si, it has 4 Si at 2.31 Å, where Si had 4 Si at 2.36 Å. At a charge of +1, it has 4 Si at 2.33 Å, where Si had 4 Si at 2.36 Å.", "The defect's own relaxation in DD-RSH-CAM gained 0.00 eV at +1, 0.00 eV at 0, 0.00 eV at −1, 0.01 eV at −2 and 0.01 eV at −3.", "At a charge of 0 the defect can capture a hole from the valence-band top, which frees 0.56 eV. The atoms then move, by 2.5 amu^½ Å in mass-weighted distance, and give 0.21 eV to phonons. By the forces that set off that motion, the phonons' mean energy is 36 meV. Any error in DD-RSH-CAM's gap passes into these energies. This isn't the light of a transition within Ir's own d or f shells, which wasn't calculated. This hybrid's light, as it's calculated here, wasn't checked against measurement. In r²SCAN a larger supercell with four k-points makes the relaxation energy 64% lower. With those four the defect's level is a partly filled band, which can hide a real Jahn–Teller distortion, so that cell's value may itself be too low. Neither cell's value is known to be right. This capture's own is the first cell's, so it and the distance, Huang–Rhys factor, barrier and emission that go with it can't be trusted. The zero-phonon line doesn't depend on it.", "Where Ir has a partly filled d or f shell, its levels are less sure, since its starting structures and spins come from semilocal functionals, and a hybrid too can misplace such a shell."]}, "run_times": ["HSE06 single point, with a search for lower states, in our DFT code, 2 runs (54 atoms): 12 to 15 s each on one H100.", "HSE06 relaxation, with a search for lower states, in our DFT code (54 atoms): 10 s on one H100.", "HSE06 band edges of the host in our DFT code (2 atoms): 4 s on 16 vCPUs (AMD EPYC).", "HSE06 relaxation, with a search for lower states, in our DFT code, 7 runs (54 atoms): 88 to 412 s each on 8 vCPUs (AMD EPYC, Intel Xeon).", "DD-RSH-CAM single point, with a search for lower states, in our DFT code (54 atoms): 18 s on one H100.", "DD-RSH-CAM relaxation, with a search for lower states, in our DFT code (54 atoms): 13 s on one H100.", "DD-RSH-CAM band edges of the host in our DFT code (2 atoms): 4 s on 16 vCPUs (AMD EPYC).", "DD-RSH-CAM relaxation, with a search for lower states, in our DFT code, 6 runs (54 atoms): 96 to 285 s each on 8 vCPUs (AMD EPYC).", "DD-RSH-CAM single point, with a search for lower states, in our DFT code (54 atoms): 17 s on one H200.", "HSE06 single point of a reference in our DFT code, 2 runs (1 to 2 atoms): 7 to 16 s each on 8 vCPUs (AMD EPYC).", "r²SCAN single point, with a search for lower states, in our DFT code, 4 runs (54 atoms): 28 to 51 s each on 8 vCPUs (AMD EPYC).", "r²SCAN single point of a reference in our DFT code, 2 runs (1 to 2 atoms): 2 to 5 s each on 8 vCPUs (AMD EPYC).", "G₀W₀ of the host in our DFT code (2 atoms): 4 s on 32 vCPUs (AMD EPYC).", "G₀W₀ of a doped supercell in our DFT code, 2 runs (54 atoms): 40 to 48 s each on 16 vCPUs (AMD EPYC)."]}